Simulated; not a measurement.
{"formula": "C7H7MnN7O", "space_group": "Cc", "property": "surface energy and band edges", "of": {"face": "(1 1 -1)", "terminations": ["N, with N at 0.14 Å and HN4 at 0.31 Å beneath it as cut", "H, with H at 0.32 Å and H at 0.51 Å beneath it as cut"]}, "method": {"name": "r²SCAN+rVV10 on a slab", "program": "dft"}, "notes": ["The cut breaks 1.4 Mn–N (2.14 Å) bonds per nm², for the two new faces together.", "The slab's two sides differ, so its energy and stress are their means, and any pair of numbers is in the order of the terminations.", "The slab is bare and stoichiometric. A learned potential (PET-OMat) chose its cut.", "The remaining notes are on the crystal's structure and ground state.", "r²SCAN makes azides too stable beside N₂. So an azide can seem stable though the real one would release energy by giving off N₂.", "Without a U, the gap in r²SCAN+rVV10 of a compound with moments on an open d shell can be several times too narrow.", "r²SCAN+rVV10 can choose the wrong magnetic order, or give one to a crystal that really has none."], "caution": "Some of these results are doubtful; see the notes after them.", "values": {"mean_surface_energy_J_per_m2": null, "ionisation_energy_eV": null, "electron_affinity_eV": null}, "structure": {"cell": {"a": 11.218, "b": 11.21, "c": 8.487, "beta": 115.63}, "sites": [["Mn", "4a", 0.0006, 0.173, 0.002], ["C", "4a", 0.0941, 0.3964, 0.5924], ["C", "4a", 0.1395, 0.4866, 0.521], ["C", "4a", 0.1601, 0.2878, 0.6313], ["C", "4a", 0.2498, 0.4656, 0.4904], ["C", "4a", 0.2698, 0.2742, 0.597], ["C", "4a", 0.3127, 0.0624, 0.7222], ["C", "4a", 0.35, 0.1632, 0.6388], ["O", "4a", 0.4473, 0.1585, 0.6073], ["N", "4a", 0.0471, 0.0594, 0.3421], ["N", "4a", 0.1018, 0.1153, 0.2762], ["N", "4a", 0.1893, 0.2243, 0.0212], ["N", "4a", 0.2949, 0.2356, 0.1372], ["N", "4a", 0.3133, 0.3617, 0.5265], ["N", "4a", 0.4026, 0.2456, 0.2479], ["N", "4a", 0.4929, 0.5062, 0.4112], ["H", "4a", 0.0097, 0.4102, 0.6204], ["H", "4a", 0.0921, 0.4271, 0.9907], ["H", "4a", 0.1269, 0.2164, 0.6884], ["H", "4a", 0.2143, 0.0285, 0.637], ["H", "4a", 0.2899, 0.466, 0.9366], ["H", "4a", 0.3055, 0.0927, 0.8403], ["H", "4a", 0.3843, -0.0096, 0.7548]], "relaxed_in": "r²SCAN+rVV10", "starting_structure": "a measured one from the Crystallography Open Database", "slab": {"atoms": 138, "thickness_A": 19.5, "surface_cell": {"a": 7.93, "b": 9.68, "gamma": 105.5}}}, "ground_state": {"method": "r²SCAN+rVV10", "program": "dft", "energy_above_hull_meV_per_atom": 319, "magnetic_order": "antiferromagnetic"}, "notes_on_the_results": {"notes": ["As cut, the slab has an electric field inside, from a polar cut or from charge that passes between its sides, and it wasn't relaxed. Another termination of this face needn't have one. Such a field tilts a slab's levels, and makes its energy depend on its thickness. So its figures are unreliable, and none is given as a value."], "on_the_method": {"known_error": "None applies, since it gives no value."}}, "run_times": {"this_property": ["The learned potential PET-OMat, first guess at the structure, which DFT may not use (46 atoms): 24 s on 4 vCPUs (AMD EPYC).", "The learned potential PET-OMat, screening and relaxations of candidate slabs, 7 runs: from 11 s (at most 96 atoms) to 22 min (at most 200 atoms, 9 faces) on 16 vCPUs, summing to 49 min.", "r²SCAN+rVV10 relaxation in a fixed cell, 2 runs (spin-polarised, cell with vacuum): 3.5 min (92 atoms, 4 k-points, 22 steps) and 8.8 min (138 atoms, 9 k-points, 16 steps) on 16 vCPUs (AMD EPYC).", "r²SCAN+rVV10 single point, 21 runs (spin-polarised): from 23 s (46 atoms, 36 k-points) to 9.9 min (138 atoms, 49 k-points, cell with vacuum) on 16 vCPUs (AMD EPYC), summing to 72 min.", "r²SCAN+rVV10 single point (230 atoms, 30 k-points, spin-polarised, cell with vacuum): 14 min on 32 vCPUs (Intel Xeon).", "r²SCAN+rVV10 single point with band energies, 2 runs (spin-polarised): 17 s (46 atoms, 18 k-points, bands at 1 k-point) and 4.7 min (138 atoms, 12 k-points, bands at 17 k-points, cell with vacuum) on 16 vCPUs (AMD EPYC).", "HSE06 single point with band energies (46 atoms, 18 k-points, bands at 1 k-point, spin-polarised): 80 s on 16 vCPUs (AMD EPYC).", "HSE06 single point (92 atoms, 4 k-points, spin-polarised, cell with vacuum): 2.9 min on 16 vCPUs (AMD EPYC).", "Together these used 45 vCPU-hours.", "These runs were for 6 cuts of its faces together."]}}